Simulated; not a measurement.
{"formula": "Li2CuSn2", "space_group": "I4_1/amd", "property": "optical response and colour of a metal", "method": {"name": "r²SCAN", "program": "dft", "known_error": "In our tests on 21 metals, its reflectance near 633 nm missed the measured one by 4 percentage points in the median, but by 19 to 28 in copper, TiN and AuAl₂, and in an earlier test by 38 in VN."}, "notes": ["The spectrum is that of independent particles, without local fields or spin–orbit coupling. The free electrons' damping isn't calculated, but taken as 0.1 eV. The transitions between bands are smeared by 0.1 eV, and their lifetimes, which would smooth peaks and dips, are left out.", "A reflectance is a flat surface's at normal incidence, and the colour is that of its mirror reflection in daylight. They and ε are means over polarisations. The film is free-standing and has that mean ε, and the sunlight is AM1.5G. The sphere is far smaller than the wavelength, and a value for a range is a mean over photon energy. The dip is the lowest clear local minimum from 390 to 750 nm, and its place is only rough.", "r²SCAN puts the filled d bands of Cu too high, so any transitions from them begin too low, in a true metal by some tenths of an eV.", "The lowest plasmon is taken as the first energy at which ε₁ rises through zero with an ε₂ under 2, or under 5 if that zero is sharp. The strongest peak of energy loss can lie far higher. Over 8 eV ε₁ often grazes zero, so the plasmon can be many eV wide, and another zero could have counted. Its energy hasn't been tested against measurement."], "values": {"unscreened_plasma_energy_of_free_electrons_eV": 5.07, "least_unscreened_plasma_energy_over_polarisations_eV": 4.65, "polarisation_of_plasmon_and_onset": "across c", "lowest_plasmon_eV": 13.47, "interband_onset_eV": null, "reflectance_percent": {"450 nm": 46, "550 nm": 34, "633 nm": 27, "650 nm": 27}, "permittivity_at_633_nm": {"ε1": 4.1, "ε2": 6.0}, "dip_in_reflectance": {"wavelength_nm": 650, "reflectance_percent": 27}, "interband_ε2": {"0.5 eV": 75, "0.75 eV": 27, "1 eV": 9.1, "1.25 eV": 4.8, "1.5 eV": 3.8, "2 eV": 6.1, "3 eV": 21, "5 eV": 6.1}, "colour_CIELAB": {"L*": 65, "a*": 0, "b*": -14, "C*": 14}, "sunlight_absorbed_by_an_opaque_piece_percent": 43, "daylight_through_a_10_nm_film_percent": 43, "width_of_hyperbolic_range_eV": 0.0, "absorption_of_a_small_sphere_in_water_um2_per_um3": {"400 to 700 nm": 13, "700 to 1350 nm": 14}, "mean_interband_ε2_from_800_to_2500_nm": 18}, "structure": {"origin_choice": 2, "cell": {"a": 4.422, "c": 19.245}, "sites": [["Li", "8e", 0, 0.25, 0.0487], ["Cu", "4a", 0, 0.75, 0.125], ["Sn", "8e", 0, 0.25, 0.1984]], "relaxed_in": "r²SCAN", "starting_structure": "a calculated one from the Materials Project"}, "ground_state": {"method": "r²SCAN", "program": "dft", "energy_above_hull_meV_per_atom": 0, "magnetic_order": "none"}, "notes_on_the_results": {"notes": ["The free electrons' plasma energy is 5.07 eV (5.3 across c and 4.7 along c). The plasmon is given for light polarised across c, where the crystal conducts best. That polarisation's ε₁ first rises through zero at 1.71 eV, but with an ε₂ of 5.7 that is too damped to count as a plasmon. The lowest zero that is sharp, or has little loss, is the plasmon at 13.47 eV.", "Up to 8 eV, the mean ε₂ of the transitions between bands has a local peak of 21 at 3.0 eV. For light polarised across c, the ε₂ of the transitions between bands is already over 1 at 0.3 eV, the lowest energy that is looked at, so no onset is given. A clear window, in which it stays under 1 just above the plasmon, is looked for only where the plasmon lies under 5 eV.", "At 633 nm, depending on the polarisation, it reflects 29% across c and 25% along c, a contrast of 4 points.", "Between 0.5 and 5 eV, a small sphere of it in water absorbs with its most prominent peak at 1.58 eV, where its cross-section for each volume is 35 μm² per μm³ and ε is −3.1 + 4.8i for the polarisation that absorbs most. By 5 eV that cross-section has risen further, to 73. The sphere's plasmon needs ε₁ near −3.5 and a small ε₂.", "From 3.05 eV to 3.18 eV, ε₁ is negative for one polarisation and positive for another. But to count as hyperbolic it has to be larger in size than ε₂ in both, and no such range is 0.05 eV wide. Within that stretch it comes nearest at 3.09 eV, where ε is 2.1 + 20i across c and −1.8 + 20i along c."]}, "run_times": {"this_property": ["r²SCAN single point with independent-particle optics (10 atoms, 400 k-points, 55 empty bands): 14 min on 4 vCPUs (AMD EPYC)."]}}